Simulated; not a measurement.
{"formula": "BaSrMgWO6", "space_group": "F-43m", "property": "orbital make-up of the electronic states", "method": {"name": "r²SCAN, with Löwdin's projections of the states", "program": "our DFT code", "known_error": "In our tests on 61 crystals, our DFT code and VASP agreed within 0.05 eV on a centre and 1 point on a share nine times in ten, but another choice of orbitals often changes a share by 10 to 60% of itself, and typically moves a centre by 0.1 eV, or by 0.3 for an early metal's d and 0.7 for a metal's p."}, "notes": ["Our DFT code projects the states on free atoms' orbitals, made orthogonal by Löwdin's method, and our own script averages over energy, so counts and shares are approximate.", "A shell's centre is the mean energy of the middle 80% of its filled states, over all its element's atoms, and its marks are the means around their 10% and 90% points. Its count includes its share of the bonds, so a formally empty shell has one too.", "What a shell has below the lowest energy that is counted, as in the 2s bands of N, O and F, is left out, so its count can be short.", "Energies are from the valence-band top, and states are counted down to −12 eV, or −17 for Ba 5p. A shell may have gaps between its marks, so its centre is a mean and needn't be a level. Weight in a distant band can pull a mark far out, and the centre too.", "The shares of the highest filled and the lowest empty state are means over any states that are degenerate with them. Those within 0.3 eV can differ, since a flatter band nearby can outweigh that state.", "The rest of the states lies in shells that aren't named, such as most elements' outer s, or in no orbital, as between the atoms. Most metals' empty p shells aren't projected on, so their neighbours' counts and shares take in part of that weight.", "The empty d shells of Ba and Sr are projected on for the shares, and not for the counts.", "The d shells of Ba and Sr are wide enough to take in part of the neighbours' states, so their weight in the filled states can be too high.", "These states are calculated without spin–orbit coupling, which would split Ba 5p and W 5d.", "The remaining notes are on the crystal's structure and ground state.", "In a wide-gap oxide of Ti, V, Nb, Ta, Mo or W, the gap in r²SCAN is typically 0 to 15% below the measured edge of absorption, by our tests."], "values": {"filled_shells": {"Ba 5p": {"electrons_per_atom": 5.9, "centre_eV": -10.13, "lower_mark_eV": -10.4, "upper_mark_eV": -8.2}, "W 5d": {"electrons_per_atom": 3.1, "centre_eV": -4.09, "lower_mark_eV": -4.9, "upper_mark_eV": -3.4}, "O 2p": {"electrons_per_atom": 5.1, "centre_eV": -2.08, "lower_mark_eV": -4.5, "upper_mark_eV": -0.5}}, "shares_within_0.3_eV_of_the_valence_band_top_percent": {"O 2p": 97, "Sr 4d": 1, "Ba 5d": 1, "the rest": 1}, "shares_within_0.3_eV_of_the_conduction_band_bottom_percent": {"W 5d": 63, "O 2p": 22, "Ba 5d": 5, "Sr 4d": 4, "the rest": 5}, "shares_of_the_highest_filled_state_percent": {"O 2p": 99, "the rest": 1}, "shares_of_the_lowest_empty_state_percent": {"W 5d": 68, "O 2p": 16, "Ba 5d": 7, "Sr 4d": 5, "the rest": 5}}, "structure": {"cell": {"a": 8.017}, "sites": [["Ba", "4a", 0, 0, 0], ["Sr", "4b", 0.5, 0.5, 0.5], ["Mg", "4c", 0.25, 0.25, 0.25], ["W", "4d", 0.75, 0.75, 0.75], ["O", "24g", 0.5101, 0.25, 0.25]], "relaxed_in": "r²SCAN", "starting_structure": "a calculated one from the Materials Project"}, "ground_state": {"method": "r²SCAN", "program": "our DFT code", "energy_above_hull_meV_per_atom": 11, "magnetic_order": "none"}, "notes_on_the_results": {"notes": ["The highest energy at which Ba 5p holds most of the states is −9.77 eV, and the next band begins 4.20 eV above that."]}, "run_times": {"this_property": ["Our DFT code, r²SCAN single point with density of states, 2 runs (10 atoms, 6×6×6 k-mesh, 12×12×12 k-mesh for the density of states): 9 to 11 s each on 16 vCPUs (AMD EPYC).", "Of these, the runs added for the analysis of the shells (methods run: r²SCAN) used 2.4 vCPU-minutes.", "Of these, the runs added for the analysis of the band edges (methods run: r²SCAN) used 2.9 vCPU-minutes.", "A calculation may also rest on runs that weren't added for it."]}}